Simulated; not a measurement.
{"formula": "SrCaAuSn", "space_group": "F-43m", "property": "relaxed structure and formation energy", "method": {"name": "r²SCAN", "program": "dft", "known_error": "On alloys and other crystals with few anions or none in our tests, it missed measured formation enthalpies by 0.05 eV per atom and volumes by 1.5% on average. Its competing phases and elements may have used any of our builds. Put on one zero, their energies agreed within 0.13 meV per atom in nine of ten, but about one magnetic run in fifty ended in another state."}, "notes": ["A learned potential took the relaxation's first steps, and DFT finished it. No distortion of lower symmetry was looked for, except any that an order of spins or orbitals brings, so the crystal may be unstable against one.", "The values with spin–orbit coupling rest on a further run, with no atom moved. All the others leave it out.", "The hull is built from a list of measured and predicted phases of these elements, in the same method. Most of those were relaxed by a learned potential and then loosely by DFT, which in a few left the potential's cell as it was.", "In our tests the cohesive energies of 22 transition metals missed by 0.4 eV per atom on average, and a compound carries its elements' errors in proportion.", "The states at the Fermi level are averaged over about 0.1 eV.", "The formation energy is relative to fcc Sr (ferromagnetic in r²SCAN, unlike the real metal; the moments lower that metal by about 8 meV per Sr atom), fcc Ca, fcc Au and grey Sn.", "Our list of phases has no other structure of this formula, so none was compared.", "r²SCAN puts grey tin, the reference for Sn, about 0.1 eV per atom too far below white tin, the metal (against the real difference in Mehl et al., arXiv:2010.07168). So a metal's formation energy can be about 0.1 eV too high for each Sn atom, as our fit to measured intermetallics also finds, with a wide scatter. That changes its energy above the hull only where elemental Sn is a competing phase."], "structure": {"cell": {"a": 7.671}, "sites": [["Sr", "4a", 0, 0, 0], ["Ca", "4b", 0.5, 0.5, 0.5], ["Au", "4c", 0.25, 0.25, 0.25], ["Sn", "4d", 0.75, 0.75, 0.75]], "relaxed_in": "r²SCAN", "before_relaxation": {"source": "a calculated one from the Alexandria database", "space_group": "F-43m", "cell": {"a": 7.705}, "sites": [["Sr", "4a", 0, 0, 0], ["Ca", "4b", 0.5, 0.5, 0.5], ["Au", "4c", 0.25, 0.25, 0.25], ["Sn", "4d", 0.75, 0.75, 0.75]]}}, "values": {"formation_energy_eV_per_atom": -0.717, "energy_above_hull_meV_per_atom": 107, "cohesive_energy_eV_per_atom": 3.36, "band_gap_eV": 0.0, "states_at_fermi_level_per_eV_per_atom": 0.55, "unenhanced_sommerfeld_coefficient_mJ_per_K2_per_mol_of_atoms": 1.3, "density_g_per_cm3": 6.52, "volume_Å3_per_atom": 28.21, "magnetic_order": "none", "formation_energy_with_spin_orbit_eV_per_atom": -0.708, "band_gap_with_spin_orbit_eV": 0.0, "states_at_fermi_level_with_spin_orbit_per_eV_per_atom": 0.57, "dimensions_of_bonding": 3, "is_polar": false, "nearest_neighbours_Å": {"Ca–Au": 3.32, "Sr–Sn": 3.32}, "neighbours": {"Sr": "4 Sn at 3.32 Å, 4 Au at 3.32 Å and 6 Ca at 3.84 Å", "Ca": "4 Au at 3.32 Å, 4 Sn at 3.32 Å and 6 Sr at 3.84 Å", "Au": "4 Ca at 3.32 Å and 4 Sr at 3.32 Å", "Sn": "4 Sr at 3.32 Å and 4 Ca at 3.32 Å"}, "shortest_distances_of_other_pairs_Å": {"Au–Sn": 3.84}, "lowest_mixture_of_other_formulas": [{"formula": "SrSn", "space_group": "Cmcm", "share_of_atoms": 0.5, "formation_energy_eV_per_atom": -0.795, "structure_is_from": "the Materials Project"}, {"formula": "CaAu", "space_group": "P2_1/m", "share_of_atoms": 0.5, "formation_energy_eV_per_atom": -0.853, "structure_is_by_analogy": true}], "energy_above_that_mixture_meV_per_atom": 107}, "notes_on_the_results": {"notes": ["No lower state came from starting with parallel or opposed spins."]}, "run_times": {"relaxation_and_ground_state": ["The learned potential PET-MAD, first guess at the structure, which DFT may not use (4 atoms): 11 s on 4 vCPUs (AMD EPYC).", "r²SCAN single point, 8 runs: from 3 s (4 atoms, 7×7×7 k-mesh, light settings) to 26 s (8 atoms, 216 k-points, spin-polarised, light settings) on 4 vCPUs, summing to 79 s.", "r²SCAN relaxation, 2 runs (4 atoms): 8 s (12×12×12 k-mesh, 2 steps) and 10 s (7×7×7 k-mesh, 4 steps) on 4 vCPUs.", "r²SCAN single point with band energies (4 atoms, 432 k-points, bands at 72 k-points): 8 s on 4 vCPUs (AMD EPYC).", "r²SCAN single point with density of states (4 atoms, 11×11×11 k-mesh): 19 s on 4 vCPUs (Intel Xeon).", "r²SCAN+SOC single point with density of states (4 atoms, 11×11×11 k-mesh): 12 s on 16 vCPUs (AMD EPYC).", "Together these used 12 vCPU-minutes."]}}